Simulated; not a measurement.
{"fragment": "N2", "formula": "N2", "covered_by": "CH2CHCH2*, 3 in the cell, or 2.9 a nm²", "face": "Ru(0001)", "about": "Part of a network of reactions for the thermal atomic layer deposition of Ru on itself. The slab was cut from the crystal at rev-vdW-DF2's lattice (a = 2.711, c = 4.276 Å), and is 6.4 Å thick, with its lowest 50% of atoms held. In rev-vdW-DF2's tests of this slab with Cl, CO and an adatom, a finer k-mesh than the energies' moved an energy of adsorption by up to 0.01 eV (0.5%), a wider cell (where the site was the same) by 0.01 eV (0.6%), and more held layers by 0.07 eV (3.3%), where the percentages are of those energies' mean size.", "method": "Plane-wave PAW DFT in our DFT code. rev-vdW-DF2 made the structures and vibrations, from starts that learned potentials proposed, and r²SCAN+rVV10, optB88-vdW and RPBE are single points on those structures. optB88-vdW is close kin to rev-vdW-DF2, so their agreement shows little. RPBE has no dispersion, so it binds large fragments too weakly, to the slab and to each other. A star marks what is adsorbed. Energies are electronic, with no zero-point energy unless they say so. PET-MAD ran with D3 dispersion. The slab is Ru64, with its lowest 32 atoms held, in a cell of 1.02 nm² by 22.5 Å, with a dipole correction. Its k-mesh is 2×2 shifted for structures and 3×3 shifted for energies, which are extrapolated from a Gaussian smearing of 0.2 eV. Each energy had a search for lower electronic states. rev-vdW-DF2's also tested for a magnet, and the other methods have spin only where it found one. In a bond or a structure the slab's atoms are marked (s) and the layer's (l), and z is from the slab's highest atom under the layer alone. Atoms count as bonded within 1.22 times the sum of their covalent radii plus 0.1 Å, and hollows of different stacking aren't told apart. Wavenumbers are with the slab held still, so by the reduced mass the stretch of a bond to one of its atoms is too low, by up to about half where that atom is much the lighter. The layer is held still too, so the stretch of a heavy atom's bond to one of its light atoms can be several times too low. The layer's copies are spectators, and whatever the equation names is added to them. Every structure has that same count, which stay whole on the slab but are arranged anew, and its energy is taken against the layer alone, as its own search arranged it, which needn't be the lowest way. What is added can squeeze the spectators into the rest of a small cell, which can cost more than on a wide face at this coverage. Only a metal atom that is added, bare or in a complex, may bond to spectators, and not if one of its ligands is their like. Any other bond to one counts as another species, and so as another step. Whether such a layer would form, or last at a process's temperature, isn't tested here.", "the_layer_alone_in_rev-vdW-DF2": {"copies_by_their_bonds": {"C to 1 Ru (×3)": 2, "C to 1 Ru; C to 2 Ru (×2)": 1}}, "known_errors": ["Against 9 binding energies of H, O and small molecules on Ru, Rh and Ir, derived from measurements, the mean absolute error was 0.33 eV (29% of the mean size) in rev-vdW-DF2, 0.49 (43%) in r²SCAN+rVV10, 0.33 (29%) in optB88-vdW and 0.29 (25%) in RPBE. In rev-vdW-DF2, all of them were too strong. RPBE's error is mostly that of NH₃ and two alkanes, which it binds too weakly or not at all. In rev-vdW-DF2, 7 differences between them of over 0.2 eV (0.61 on average) were 25% off, and 100% had the right sign. So rev-vdW-DF2 missed our pass mark (0.2 eV and 25%, with differences under 50% off and 85% right in sign). Trends between faces are barely tested. No measured case had a halogen, a precursor or a large ligand, or was on Mo or a compound.", "That check is of clean faces. Among spectators only two values were checked, water's binding among O on Ru and CO's barrier to burning among O on Rh (with 0.44 of a layer, against the measured 0.5), and the mean absolute error was 0.18 eV (20% of the mean size) in rev-vdW-DF2, 0.33 (37%) in r²SCAN+rVV10, 0.18 (21%) in optB88-vdW and 0.27 (30%) in RPBE. These are too few for a pass.", "A lower arrangement may exist. A fragment that is no step's reactant has seldom had such a start.", "Of 161 random states and tops on covered faces, a search twice as long from another seed found one lower by over 0.1 eV for 29 (18%), by 1.12 eV at most, and only a higher one for 25. It found one for 1 of the 2 that had none.", "In 14 random cases with no spin in the narrower cells, VASP's r²SCAN+rVV10 gave the saddles' heights over their two ends within 0.008 eV of this program's on average (1.0% of their mean size), and 0.04 eV at worst."], "search": "The learned potential PET-MAD relaxed 72 starts, and then 48 changes to the lowest. Another learned potential relaxed the lowest again. DFT relaxed 5 of the proposed structures.", "reaction": "N2(g) → N2*", "its_energy_eV": {"covered": {"rev-vdW-DF2": -0.77, "r²SCAN+rVV10": -0.88, "optB88-vdW": -0.76, "RPBE": -0.14, "range": "0.74 eV, 116% of their mean size (0.12 eV without RPBE)", "signs": "agree"}, "clean": {"rev-vdW-DF2": -0.74, "r²SCAN+rVV10": -0.84, "optB88-vdW": -0.73, "RPBE": -0.31}}, "rise_from_the_clean_face_eV": {"rev-vdW-DF2": -0.03, "r²SCAN+rVV10": -0.04, "optB88-vdW": -0.03, "RPBE": 0.17, "range": "0.21 eV, of values near zero (0.01 eV without RPBE)", "signs": "differ, but only by RPBE's"}, "in_rev-vdW-DF2": {"bonded": "N to 1 Ru", "bonded_on_the_clean_face": "N to 1 Ru", "bonds_to_the_slab_Å": {"N1–Ru(s)": [1.94]}, "own_bonds_Å": {"N1–N2": 1.13}, "bader_charge_e": -0.35, "bader_charges_e": {"N1": -0.3, "N2": -0.04}, "work_function_eV": {"the_layer_alone": 3.92, "with_it": 4.18}, "wavenumbers_cm-1": "69 89 357 367 377 2051", "to_the_nearest_spectators_Å": ["N1–H(l) 2.59", "N1–H(l) 3.12", "N2–H(l) 3.43"], "structure_Å": "N1 0.00 0.00 2.01; N2 -0.05 0.07 3.13; Ru(s) 0.10 -0.10 0.07; H(l) 1.77 -1.78 2.66; H(l) 1.62 2.67 2.06; H(l) -3.15 1.42 2.55"}, "run_times": ["a search for a fragment's layers with the learned potential PET-MAD (136 atoms): 3,846 s on 16 vCPUs (AMD EPYC).", "anneals by molecular dynamics, and relaxations with a learned potential, and not DFT (88 atoms): 125 s on one shared H100.", "relaxations with a learned potential, and not DFT, 2 runs (88 to 90 atoms): 1 to 2 s each on one shared H100.", "rev-vdW-DF2 relaxation of a slab in our DFT code, 9 runs (88 to 90 atoms): 64 to 273 s each on 16 vCPUs (AMD EPYC, Intel Xeon).", "rev-vdW-DF2 single point on a slab in our DFT code, with a search for lower electronic states, 4 runs (88 to 90 atoms): 33 to 866 s each on 16 vCPUs (AMD EPYC, Intel Xeon).", "a search for a fragment's poses with the learned potential PET-MAD (66 atoms): 91 s on 16 vCPUs (AMD EPYC).", "a search for a fragment's poses among spectators with the learned potential PET-MAD (90 atoms): 266 s on 16 vCPUs (AMD EPYC).", "r²SCAN+rVV10 single point on a slab in our DFT code, with a search for lower electronic states, 2 runs (88 to 90 atoms): 134 to 179 s each on 16 vCPUs (AMD EPYC, Intel Xeon).", "optB88-vdW single point on a slab in our DFT code, with a search for lower electronic states, 2 runs (88 to 90 atoms): 106 to 150 s each on 16 vCPUs (Intel Xeon).", "RPBE single point on a slab in our DFT code, with a search for lower electronic states, 2 runs (88 to 90 atoms): 37 to 78 s each on 16 vCPUs (AMD EPYC, Intel Xeon).", "rev-vdW-DF2 force constants of an adsorbate by finite differences in our DFT code (90 atoms): 228 s on 16 vCPUs (Intel Xeon)."]}